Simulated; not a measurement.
{"material": "CuZn(110) on NiGe(210) (MnP structure)", "family": "metal films on silicides and a germanide", "design": {"metal": "CuZn(110)", "substrate": "NiGe(210)"}, "interface": "CuZn(110) on NiGe(210) (MnP structure)", "metal_structure": "caesium chloride", "model": "A clean film on a clean face, at 0 K. It is strained to a common cell with at least six of its atoms to a layer, and never to a smaller one or a multiple of that, even where the two lattices match, so it usually meets the face at many different sites. The work of adhesion is the work to part them, or twice the metal's surface energy if that is less. The contact angle follows from it by the Young–Dupré equation.", "method": "r²SCAN+rVV10 with PAW at 450 eV, in the DFT code. The learned potential PET-MAD searched for the face's reconstruction and the film's placing, and DFT relaxed the lowest that it found, with the ceramic's lower half held and the film's outer layers rigid. There is no dipole correction. Each material's crystal and surface energy, and an insulator's band edges, were calculated once beforehand, and aren't among this design's timed runs.", "check_against_measurements": {"summary": "No measurement of wetting was found for these crystals, so the values are unchecked. On insulating oxides and halides, the same method's changes were 0.73 J/m² off, against 0.84 for predicting none.", "properties": {}}, "warnings": ["The film is perfectly ordered, and none of its elements is let gather at a face. Its contact angle is only formal."], "work_of_adhesion_J_per_m2": 2.44, "work_to_part_J_per_m2": 2.44, "work_to_part_before_sides_relax_J_per_m2": 2.86, "work_to_part_by_PET_MAD_J_per_m2": 1.99, "given_back_as_sides_relax_J_per_m2": {"film": 0.28, "ceramic": 0.15}, "contact_angle_degrees": 59, "metal_surface_energy_J_per_m2": 1.61, "ceramic_surface_energy_mean_of_both_faces_J_per_m2": 1.72, "first_layer_above_highest_ceramic_atom_angstrom": 1.65, "first_layer_to_nearest_ceramic_atom": {"Cu–Ge": {"least_angstrom": 2.31, "mean_angstrom": 2.45, "film_atoms": 4, "film_atoms_near_the_least": 4, "near_means_within_angstrom": 0.35}, "Cu–Ni": {"least_angstrom": 2.55, "mean_angstrom": 2.78, "film_atoms": 4, "film_atoms_near_the_least": 2, "near_means_within_angstrom": 0.35}, "Zn–Ge": {"least_angstrom": 2.54, "mean_angstrom": 2.78, "film_atoms": 4, "film_atoms_near_the_least": 2, "near_means_within_angstrom": 0.35}, "Zn–Ni": {"least_angstrom": 2.42, "mean_angstrom": 2.46, "film_atoms": 4, "film_atoms_near_the_least": 4, "near_means_within_angstrom": 0.35}}, "in_the_top_angstrom_of_a_cell_of_the_bare_face": "2 Ge and 2 Ni", "area_angstrom2": 50.2, "film_principal_strains": [0.0553, -0.0053], "angle_as_laid_between_film_shortest_in_plane_bond_and_face_shortest_repeat_degrees": 56.3, "k_mesh": [5, 3, 1], "crystals": ["NiGe is indexed in Pnma, with a = 5.301 Å, b = 3.433 Å, c = 5.782 Å, as DFT relaxed it. It started from the Crystallography Open Database's entry 9008935, which PET-MAD relaxed first.", "CuZn is indexed in Pm-3m, with a = 2.906 Å, as DFT relaxed it. It started from the Crystallography Open Database's entry 9008814, which PET-MAD relaxed first."], "structure_relaxed_by_PET_MAD": {"cell_angstrom": [[0.0, 5.782, 0.0], [-8.674, 0.0, 0.0], [0.0, 0.0, 26.527]], "elements": ["Ge", "Ge", "Ni", "Ni", "Ni", "Ni", "Ge", "Ge", "Ge", "Ge", "Ni", "Ni", "Ni", "Ni", "Ge", "Ge", "Ge", "Ge", "Ni", "Ni", "Ni", "Ni", "Ge", "Ge", "Ge", "Ge", "Ni", "Ni", "Ni", "Ni", "Ge", "Ge", "Zn", "Zn", "Zn", "Zn", "Cu", "Cu", "Cu", "Cu", "Zn", "Zn", "Zn", "Zn", "Cu", "Cu", "Cu", "Cu", "Zn", "Zn", "Zn", "Zn", "Cu", "Cu", "Cu", "Cu", "Zn", "Zn", "Zn", "Zn", "Cu", "Cu", "Cu", "Cu"], "positions_angstrom": [[-2.735, 2.131, 5.501], [-7.071, 0.762, 5.5], [-4.778, 1.052, 5.89], [-0.441, 1.838, 5.889], [-6.066, 4.835, 6.836], [-1.729, 3.838, 6.836], [-8.047, 3.65, 6.747], [-3.71, 5.022, 6.747], [-5.585, 2.498, 7.448], [-1.247, 0.392, 7.448], [-7.528, 1.122, 7.849], [-3.192, 1.768, 7.849], [-0.14, 4.674, 8.862], [-4.478, 3.999, 8.862], [-2.131, 3.388, 9.092], [-6.468, 5.285, 9.092], [-8.202, 2.432, 9.629], [-3.865, 0.457, 9.63], [-1.492, 1.101, 9.802], [-5.831, 1.79, 9.803], [-2.82, 4.629, 10.909], [-7.158, 4.043, 10.911], [-4.83, 3.344, 11.236], [-0.492, 5.327, 11.237], [-2.287, 2.272, 11.78], [-6.624, 0.619, 11.787], [-4.296, 1.107, 11.963], [-8.634, 1.785, 11.959], [-5.571, 4.736, 12.971], [-1.236, 3.933, 12.972], [-7.517, 3.414, 13.126], [-3.174, 5.259, 13.122], [-9.306, 5.729, 14.676], [-13.5, 5.97, 14.954], [-9.17, 8.487, 14.96], [-13.645, 8.704, 14.662], [-11.427, 7.489, 14.305], [-7.098, 6.96, 14.313], [-11.328, 4.139, 15.1], [-6.968, 4.523, 15.105], [-11.1, 5.838, 16.873], [-6.591, 5.892, 16.982], [-10.924, 8.565, 16.984], [-6.761, 8.606, 16.873], [-8.803, 7.056, 16.881], [-13.136, 7.398, 16.88], [-8.831, 4.384, 16.888], [-13.19, 4.281, 16.88], [-9.182, 5.779, 18.972], [-13.519, 5.779, 18.972], [-9.182, 8.67, 18.972], [-13.519, 8.67, 18.972], [-11.35, 7.225, 18.972], [-7.013, 7.225, 18.972], [-11.35, 4.334, 18.972], [-7.013, 4.334, 18.972], [-11.35, 5.779, 21.026], [-7.013, 5.779, 21.026], [-11.35, 8.67, 21.026], [-7.013, 8.67, 21.026], [-9.182, 7.225, 21.027], [-13.519, 7.225, 21.027], [-9.182, 4.334, 21.027], [-13.519, 4.334, 21.027]]}, "structure_relaxed_by_DFT": {"cell_angstrom": [[0.0, 5.782, 0.0], [-8.674, 0.0, 0.0], [0.0, 0.0, 26.527]], "elements": ["Ge", "Ge", "Ni", "Ni", "Ni", "Ni", "Ge", "Ge", "Ge", "Ge", "Ni", "Ni", "Ni", "Ni", "Ge", "Ge", "Ge", "Ge", "Ni", "Ni", "Ni", "Ni", "Ge", "Ge", "Ge", "Ge", "Ni", "Ni", "Ni", "Ni", "Ge", "Ge", "Zn", "Zn", "Zn", "Zn", "Cu", "Cu", "Cu", "Cu", "Zn", "Zn", "Zn", "Zn", "Cu", "Cu", "Cu", "Cu", "Zn", "Zn", "Zn", "Zn", "Cu", "Cu", "Cu", "Cu", "Zn", "Zn", "Zn", "Zn", "Cu", "Cu", "Cu", "Cu"], "positions_angstrom": [[-2.735, 2.131, 5.501], [-7.071, 0.762, 5.5], [-4.778, 1.052, 5.89], [-0.441, 1.838, 5.889], [-6.066, 4.835, 6.836], [-1.729, 3.838, 6.836], [-8.047, 3.65, 6.747], [-3.71, 5.022, 6.747], [-5.585, 2.498, 7.448], [-1.247, 0.392, 7.448], [-7.528, 1.122, 7.849], [-3.192, 1.768, 7.849], [-0.14, 4.674, 8.862], [-4.478, 3.999, 8.862], [-2.131, 3.388, 9.092], [-6.468, 5.285, 9.092], [-8.247, 2.428, 9.599], [-3.909, 0.463, 9.599], [-1.529, 1.088, 9.811], [-5.866, 1.802, 9.811], [-2.838, 4.648, 10.868], [-7.174, 4.024, 10.867], [-4.832, 3.341, 11.223], [-0.495, 5.33, 11.223], [-2.362, 2.267, 11.796], [-6.7, 0.622, 11.796], [-4.368, 1.102, 11.94], [-8.705, 1.787, 11.94], [-5.619, 4.726, 12.912], [-1.281, 3.945, 12.912], [-7.575, 3.42, 13.07], [-3.238, 5.251, 13.072], [-9.33, 5.746, 14.529], [-13.566, 5.942, 14.876], [-9.228, 8.509, 14.875], [-13.666, 8.706, 14.528], [-11.481, 7.406, 14.459], [-7.144, 7.045, 14.455], [-11.368, 4.14, 15.022], [-7.031, 4.528, 15.022], [-11.17, 5.845, 16.771], [-6.636, 5.887, 16.891], [-10.973, 8.563, 16.89], [-6.834, 8.606, 16.771], [-8.859, 7.021, 16.74], [-13.196, 7.43, 16.741], [-8.913, 4.393, 16.79], [-13.249, 4.276, 16.791], [-9.199, 5.78, 18.853], [-13.536, 5.78, 18.853], [-9.199, 8.671, 18.853], [-13.536, 8.671, 18.853], [-11.367, 7.226, 18.853], [-7.03, 7.226, 18.853], [-11.367, 4.334, 18.853], [-7.03, 4.334, 18.853], [-11.367, 5.78, 20.908], [-7.03, 5.78, 20.908], [-11.367, 8.671, 20.908], [-7.03, 8.671, 20.908], [-9.199, 7.226, 20.908], [-13.536, 7.226, 20.908], [-9.199, 4.334, 20.908], [-13.536, 4.334, 20.908]]}, "run_times": ["search of a film's placings with PET-MAD (64 atoms): 70 s on 16 vCPUs (AMD EPYC).", "r²SCAN+rVV10 relaxation of a slab, 5 runs (32 to 64 atoms): 51 to 207 s each on 16 vCPUs (AMD EPYC)."]}